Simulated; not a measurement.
{"material": "amorphous SiO₂/largely crystalline HfO₂ with an oxide layer of 50% Pr and 50% W", "family": "dipole layers between amorphous silica and largely crystalline hafnia", "design": {"dopant": "Pr", "codopant": "W", "share": 50}, "added_cations_1e14_per_cm2": {"Pr": 3.63, "W": 3.63}, "method": "Learned potentials made this structure. NEP89 quenched the two films, and PET-MAD relaxed them, and then, with every mass set to 25 u, melted the middle of the stack at 5000 K, held it at 3200 K for 4.5 ps, cooled it to 1400 K in 9 ps and then to 100 K, and relaxed it. r²SCAN in our DFT code at 500 eV (PAW, Γ point, dipole correction) then relaxed it for up to 12 steps, towards 0.12 eV/Å. Atoms tagged 0 stayed where the potentials put them, and those tagged 2 moved as one body. The undoped stacks' and crystalline oxides' values were calculated beforehand in our DFT code, with the same PAW files. A threshold shift is the vacuum step of a blank, which is the same stack with a layer of HfO₂, less this stack's. The learned potential is poor for open 4f shells, so it melted La in place of Pr, and only the DFT relaxation tells the two apart. There Pr is trivalent, with its 4f electrons held in the core, so their levels are left out of the gap.", "check_against_measurements": "This method missed its check: for six elements, differences between mean shifts were 0.32 V off, where 0.25 was allowed and predicting no change gives 0.44. That supports a large change's direction, and not its size. The other quantities are unchecked. No measured shift was compared for Pr. No measured shift was compared for W.", "limits": "There is no silicon channel, gate metal or fixed charge, and the layer was put at the interface by hand. The potentials have no explicit long-range electrostatics. PET-MAD's energies favour large dipoles more than r²SCAN's do, so it probably exaggerates differences between layers. The slab's free faces can set its gap. The melt's height is fixed by an assumed volume for each oxide, which the added thickness mostly repeats.", "note": "This is one small glass. Its step scatters from glass to glass by 0.6 to 1.2 V, depending on the layer, so only the mean of many is a prediction. A state's shares are as our DFT code divides it among the atoms, and another division would give other shares.", "caution": "Some of these results are doubtful; see the notes after them.", "zero_of_the_shifts": "The blank only adds HfO₂ to HfO₂, which should shift nothing, yet its vacuum step lies 0.26 ± 0.05 V from that of the stack with no layer, for an unknown cause. So the zero of these shifts is unsure by about that much, and those from the blank were mostly more negative than the measured ones.", "threshold_shift_of_all_cells_V": {"mean": -0.408, "standard_error": 0.081, "cells": 127, "mean_from_the_stack_with_no_layer": -0.145}, "r2SCAN": {"vacuum_step_hafnia_less_silica_eV": -0.785, "slab_gap_eV": 2.507, "highest_filled_state_shares": {"O": 0.93, "Si": 0.03, "Hf": 0.0, "Pr": 0.04, "W": 0.0}, "lowest_empty_state_shares": {"O": 0.41, "Si": 0.01, "Hf": 0.04, "Pr": 0.01, "W": 0.53}, "threshold_shift_V": -1.056, "largest_force_left_eV_per_angstrom": 0.095, "dopants": {"Pr": {"effective_coordination_number": 6.42, "oxygen_bond_angstrom": 2.464, "share_of_its_oxygens_on_Si": 0.48, "share_of_its_oxygens_on_Hf": 0.33}, "W": {"effective_coordination_number": 4.44, "oxygen_bond_angstrom": 1.823, "share_of_its_oxygens_on_Si": 0.26, "share_of_its_oxygens_on_Hf": 0.32}}, "Si_O_Si_bridges": 41, "oxygens_on_one_Si": 15, "O_O_bonds": 0}, "structure_from_the_learned_potentials": {"cell_angstrom": [10.5, 10.5, 30.0], "elements": "O Si O Si O O Si Si O Si O Si O O O O Si O O O O Si Si O O O Si O O O O O Si O O O O Si O O O O Si O O Si Si Si O O O Si O O Si O O O O O O Si Si O O O O O Si Si Si Si O Hf O O Hf O O O Hf Hf O O O Hf O Hf O Hf O O Hf O O O O Hf O O O O O Hf Hf O O Hf Hf O O Hf Hf O Hf O O Hf O O O O O O O O Hf O Hf O Hf O O O O O O Hf O O O Hf Hf Hf Pr O O O W O W W O W O Pr Pr O O Pr O O O O O O O O O O", "tags": "00111000011111000101011110011001010101110110101111110011011000000000001111222222211212111121222212111111212122222222212111122221112212121111211111111111111111111111111111", "positions_angstrom": [[10.264, 2.8, 5.396], [2.263, 7.018, 6.941], [5.497, 3.542, 13.2], [3.71, 9.46, 14.234], [3.836, 7.594, 10.755], [3.798, 2.827, 8.185], [10.419, 5.594, 7.436], [8.931, 3.667, 5.905], [3.517, 6.931, 5.938], [5.022, 8.244, 11.589], [10.401, 0.412, 10.698], [3.808, 2.389, 9.77], [6.57, 5.654, 9.868], [5.665, 9.466, 10.775], [2.628, 7.058, 8.521], [5.298, 7.05, 7.761], [6.586, 6.3, 8.354], [9.3, 0.287, 14.708], [7.691, 7.498, 8.419], [8.786, 6.712, 10.643], [1.378, 5.684, 6.757], [6.368, 2.454, 17.423], [9.738, 1.505, 13.707], [9.258, 2.567, 9.954], [1.441, 8.582, 10.54], [4.754, 1.205, 6.244], [3.985, 2.627, 6.581], [5.071, 1.41, 10.055], [7.866, 3.331, 17.698], [5.816, 10.239, 8.215], [1.142, 0.468, 6.026], [8.23, 9.268, 12.578], [9.658, 3.0, 8.466], [6.615, 10.097, 14.733], [2.437, 2.69, 6.033], [2.832, 2.927, 12.932], [10.167, 6.987, 8.213], [7.356, 6.183, 11.212], [4.065, 3.689, 10.773], [4.299, 9.344, 15.723], [7.506, 3.908, 5.119], [1.666, 5.947, 10.643], [6.053, 0.172, 9.772], [3.308, 9.922, 7.336], [3.327, 0.447, 13.745], [5.055, 7.336, 6.174], [0.415, 9.623, 9.858], [9.051, 7.516, 9.256], [6.242, 7.181, 11.899], [8.819, 1.518, 12.369], [9.446, 8.993, 9.616], [4.151, 3.87, 12.425], [1.452, 8.335, 6.432], [1.031, 9.946, 8.433], [2.371, 7.266, 10.127], [2.339, 1.932, 10.148], [5.306, 8.948, 5.95], [3.783, 5.386, 12.794], [7.602, 0.588, 10.119], [5.923, 6.235, 5.309], [10.247, 4.506, 8.618], [1.723, 9.815, 7.011], [6.281, 4.722, 5.88], [6.855, 5.044, 7.369], [4.933, 3.802, 5.952], [8.547, 2.899, 7.288], [9.44, 5.187, 6.215], [0.447, 2.175, 7.881], [0.943, 2.064, 6.312], [4.836, 10.209, 6.909], [2.346, 1.737, 13.918], [8.955, 1.164, 10.792], [0.404, 5.202, 21.278], [2.415, 6.789, 20.813], [0.558, 6.375, 24.818], [0.553, 8.817, 24.88], [9.307, 2.429, 24.457], [2.304, 6.424, 22.859], [4.053, 6.374, 24.816], [2.305, 1.177, 22.875], [2.304, 7.67, 24.448], [3.066, 2.192, 17.307], [6.019, 2.446, 19.076], [9.304, 9.149, 23.066], [1.249, 7.18, 16.736], [5.806, 2.429, 24.457], [4.123, 0.425, 21.11], [5.978, 0.967, 20.538], [9.259, 5.179, 19.218], [2.219, 5.401, 17.292], [5.801, 6.428, 22.858], [7.697, 4.73, 15.07], [0.557, 5.012, 23.341], [2.304, 3.895, 23.06], [7.555, 8.817, 24.881], [0.555, 3.574, 24.876], [6.028, 10.157, 18.917], [9.304, 7.673, 24.45], [7.552, 2.318, 21.018], [0.639, 7.732, 20.844], [7.398, 7.66, 20.502], [7.393, 8.783, 17.147], [1.861, 2.914, 20.551], [9.424, 6.711, 20.615], [4.055, 10.263, 23.357], [7.601, 10.294, 21.111], [9.307, 6.425, 22.862], [0.615, 4.097, 19.624], [7.556, 10.265, 23.36], [5.806, 3.899, 23.062], [7.556, 1.132, 24.834], [2.305, 2.427, 24.458], [0.555, 10.264, 23.358], [9.308, 3.895, 23.058], [7.558, 5.011, 23.339], [0.558, 1.13, 24.834], [4.053, 8.815, 24.878], [9.231, 1.084, 20.765], [4.056, 1.129, 24.833], [4.117, 7.825, 20.686], [4.015, 5.314, 21.239], [5.661, 3.735, 16.672], [9.082, 0.193, 18.935], [5.806, 9.153, 23.07], [7.558, 3.574, 24.872], [5.805, 1.181, 22.875], [5.804, 7.671, 24.448], [3.778, 5.458, 15.954], [7.852, 9.099, 19.12], [9.65, 2.659, 19.579], [4.054, 5.011, 23.341], [2.304, 9.15, 23.066], [7.51, 5.192, 21.244], [9.306, 1.176, 22.876], [2.299, 1.02, 18.641], [7.553, 6.376, 24.812], [3.536, 3.966, 18.058], [2.259, 1.053, 20.652], [9.258, 7.706, 18.725], [6.201, 6.42, 16.597], [4.054, 3.572, 24.874], [7.692, 3.858, 19.717], [5.902, 10.1, 16.746], [5.624, 6.516, 20.798], [9.541, 1.768, 17.15], [10.111, 5.71, 14.682], [0.83, 1.373, 13.416], [0.972, 3.787, 17.515], [0.988, 8.626, 15.727], [7.592, 7.514, 14.588], [8.095, 9.212, 14.274], [9.054, 4.595, 13.853], [9.423, 2.818, 14.659], [5.06, 5.367, 17.471], [4.872, 1.41, 17.057], [1.283, 3.813, 10.971], [5.61, 5.675, 14.142], [3.885, 6.506, 18.246], [7.238, 1.191, 16.78], [8.561, 6.557, 16.741], [1.672, 5.803, 19.156], [0.53, 0.197, 21.188], [2.197, 8.698, 14.366], [2.282, 2.147, 15.48], [4.531, 8.646, 13.104], [6.098, 5.242, 19.076], [9.796, 8.386, 15.227], [10.062, 3.965, 12.472], [1.004, 10.093, 16.624], [7.763, 5.294, 12.516]]}, "structure_after_r2SCAN": {"cell_angstrom": [10.5, 10.5, 30.0], "elements": "O Si O Si O O Si Si O Si O Si O O O O Si O O O O Si Si O O O Si O O O O O Si O O O O Si O O O O Si O O Si Si Si O O O Si O O Si O O O O O O Si Si O O O O O Si Si Si Si O Hf O O Hf O O O Hf Hf O O O Hf O Hf O Hf O O Hf O O O O Hf O O O O O Hf Hf O O Hf Hf O O Hf Hf O Hf O O Hf O O O O O O O O Hf O Hf O Hf O O O O O O Hf O O O Hf Hf Hf Pr O O O W O W W O W O Pr Pr O O Pr O O O O O O O O O O", "tags": "00111000011111000101011110011001010101110110101111110011011000000000001111222222211212111121222212111111212122222222212111122221112212121111211111111111111111111111111111", "positions_angstrom": [[10.264, 2.8, 5.396], [2.263, 7.018, 6.941], [5.403, 3.562, 13.142], [3.563, 9.568, 14.066], [3.836, 7.607, 10.687], [3.798, 2.827, 8.185], [10.419, 5.594, 7.436], [8.931, 3.667, 5.905], [3.517, 6.931, 5.938], [4.986, 8.269, 11.551], [10.364, 0.412, 10.703], [3.782, 2.387, 9.762], [6.562, 5.662, 9.866], [5.655, 9.495, 10.766], [2.628, 7.058, 8.521], [5.298, 7.05, 7.761], [6.586, 6.3, 8.354], [9.231, 0.344, 14.649], [7.691, 7.498, 8.419], [8.768, 6.745, 10.649], [1.378, 5.684, 6.757], [6.218, 2.579, 17.197], [9.668, 1.542, 13.635], [9.272, 2.58, 9.954], [1.437, 8.598, 10.545], [4.754, 1.205, 6.244], [3.985, 2.627, 6.581], [5.066, 1.439, 10.056], [7.725, 3.415, 17.502], [5.816, 10.239, 8.215], [1.142, 0.468, 6.026], [8.223, 9.328, 12.492], [9.658, 3.0, 8.466], [6.51, 10.167, 14.542], [2.437, 2.69, 6.033], [2.712, 3.064, 12.838], [10.167, 6.987, 8.213], [7.336, 6.215, 11.206], [3.99, 3.73, 10.71], [4.123, 9.519, 15.568], [7.506, 3.908, 5.119], [1.622, 5.972, 10.625], [6.034, 0.196, 9.764], [3.308, 9.922, 7.336], [3.258, 0.541, 13.478], [5.055, 7.336, 6.174], [0.411, 9.635, 9.858], [9.052, 7.525, 9.251], [6.206, 7.21, 11.878], [8.734, 1.586, 12.318], [9.446, 9.006, 9.587], [4.087, 3.956, 12.351], [1.452, 8.335, 6.432], [1.031, 9.946, 8.433], [2.353, 7.275, 10.12], [2.326, 1.896, 10.138], [5.306, 8.948, 5.95], [3.778, 5.486, 12.682], [7.589, 0.612, 10.065], [5.923, 6.235, 5.309], [10.247, 4.506, 8.618], [1.723, 9.815, 7.011], [6.281, 4.722, 5.88], [6.855, 5.044, 7.369], [4.933, 3.802, 5.952], [8.547, 2.899, 7.288], [9.44, 5.187, 6.215], [0.447, 2.175, 7.881], [0.943, 2.064, 6.312], [4.836, 10.209, 6.909], [2.26, 1.797, 13.743], [8.927, 1.172, 10.766], [0.237, 5.235, 21.043], [2.25, 6.842, 20.579], [0.39, 6.445, 24.591], [0.385, 8.887, 24.653], [9.139, 2.499, 24.23], [2.136, 6.494, 22.632], [3.885, 6.444, 24.59], [2.137, 1.247, 22.648], [2.136, 7.74, 24.222], [2.899, 2.282, 17.145], [5.858, 2.546, 18.86], [9.136, 9.219, 22.839], [1.241, 7.361, 16.618], [5.638, 2.499, 24.23], [3.97, 0.482, 20.904], [5.807, 1.061, 20.317], [9.11, 5.256, 18.952], [2.066, 5.468, 17.056], [5.633, 6.498, 22.632], [7.657, 4.786, 15.003], [0.389, 5.082, 23.114], [2.136, 3.965, 22.833], [7.387, 8.887, 24.654], [0.387, 3.644, 24.649], [5.867, 10.263, 18.691], [9.136, 7.743, 24.223], [7.389, 2.396, 20.806], [0.47, 7.766, 20.637], [7.196, 7.74, 20.274], [7.285, 8.923, 16.92], [1.743, 2.958, 20.286], [9.252, 6.758, 20.399], [3.887, 10.333, 23.13], [7.431, 10.374, 20.881], [9.139, 6.495, 22.636], [0.472, 4.141, 19.397], [7.388, 10.335, 23.133], [5.638, 3.969, 22.835], [7.388, 1.202, 24.607], [2.137, 2.497, 24.231], [0.387, 10.334, 23.131], [9.14, 3.965, 22.831], [7.39, 5.081, 23.112], [0.39, 1.2, 24.607], [3.885, 8.885, 24.651], [9.065, 1.158, 20.549], [3.888, 1.199, 24.606], [3.933, 7.904, 20.49], [3.85, 5.382, 21.008], [5.562, 3.897, 16.451], [8.928, 0.264, 18.727], [5.638, 9.223, 22.843], [7.39, 3.644, 24.645], [5.637, 1.251, 22.648], [5.636, 7.741, 24.222], [3.651, 5.577, 15.76], [7.684, 9.187, 18.912], [9.495, 2.732, 19.377], [3.886, 5.081, 23.114], [2.136, 9.22, 22.84], [7.394, 5.28, 21.018], [9.138, 1.246, 22.65], [2.252, 1.023, 18.451], [7.385, 6.446, 24.585], [3.416, 4.075, 17.838], [2.107, 1.091, 20.443], [9.097, 7.806, 18.56], [6.051, 6.566, 16.439], [3.886, 3.642, 24.647], [7.538, 3.931, 19.503], [5.761, 10.241, 16.548], [5.446, 6.612, 20.584], [9.383, 1.829, 16.982], [10.085, 5.729, 14.736], [0.738, 1.437, 13.256], [0.893, 3.763, 17.298], [0.864, 8.773, 15.614], [7.477, 7.558, 14.442], [8.002, 9.26, 14.18], [9.046, 4.641, 13.831], [9.389, 2.863, 14.589], [4.903, 5.487, 17.291], [4.736, 1.572, 16.832], [1.245, 3.819, 10.901], [5.596, 5.715, 14.06], [3.72, 6.61, 18.072], [7.092, 1.312, 16.554], [8.411, 6.652, 16.594], [1.506, 5.843, 18.911], [0.358, 0.27, 20.964], [2.023, 8.88, 14.204], [2.189, 2.135, 15.31], [4.43, 8.679, 13.034], [5.942, 5.324, 18.884], [9.681, 8.413, 15.124], [10.051, 4.094, 12.424], [0.806, 10.227, 16.529], [7.718, 5.311, 12.499]]}, "notes_on_the_results": {"known_limit": "Where our DFT code holds a lanthanide's 4f shell in the core, it uses pslibrary's PAW files with an added f projector. That projector was set by agreement with VASP, so a repeat in VASP isn't wholly independent. "}, "run_times": ["melt and quench of 2 cells with the learned potential PET-MAD, 64 runs (170 atoms): 2,576 to 5,684 s each on 4 vCPUs (AMD EPYC, Intel Xeon).", "r²SCAN relaxation in our DFT code, 128 runs (170 atoms): 158 to 1,750 s each on 16 vCPUs (AMD EPYC, Intel Xeon).", "HSE06 single point in our DFT code, 4 runs (170 atoms): 580 to 999 s each on 16 vCPUs (AMD EPYC, Intel Xeon)."]}